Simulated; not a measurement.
{"formula": "Ba2LaRuO6", "space_group": "C2/m", "property": "Bader charges", "method": {"name": "r²SCAN, with Bader's analysis of the density", "program": "our DFT code", "known_error": "In our tests on over 100 crystals, our DFT code's and VASP's mean charges of an element differed by 0.01 e in the median, and by about 0.3 e at most, in perchlorates, where our DFT code's match a calculation with all the electrons."}, "notes": ["A Bader charge is not an oxidation state: in a salt it's usually smaller, and in an alloy it also counts how the atoms share the space.", "Our own script averages the atoms' charges, and gives any maximum of the density on a bond between two like atoms of a non-metal or metalloid to those atoms.", "The remaining notes are on the crystal's structure and ground state.", "r²SCAN can choose the wrong magnetic order, or give one to a crystal that really has none."], "caution": "The crystal's structure or ground state is in some doubt; see the notes after the results.", "structure": {"cell": {"a": 10.446, "b": 6.028, "c": 6.097, "beta": 125.24}, "sites": [["Ba", "4i", 0.2477, 0, 0.7443], ["La", "2a", 0, 0, 0], ["Ru", "2d", 0, 0.5, 0.5], ["O", "4i", 0.2738, 0, 0.2219], ["O", "8j", 0.0278, 0.2709, 0.3029]], "relaxed_in": "r²SCAN", "starting_structure": "a measured one from the Crystallography Open Database"}, "values": {"mean_charges_e": {"Ba": 1.58, "La": 2.07, "Ru": 2.15, "O": -1.23}, "mean_basin_volumes_Å3": {"Ba": 23.5, "La": 17.3, "Ru": 9.7, "O": 13.8}}, "ground_state": {"method": "r²SCAN", "program": "our DFT code", "energy_above_hull_meV_per_atom": 0, "magnetic_order": "antiferromagnetic"}, "notes_on_the_results": {"notes": ["The remaining notes are on the crystal's structure and ground state.", "The crystal's relaxation began in space group P-1 with 10 atoms in the primitive cell, and ended within 0.03 Å of the higher symmetry of space group C2/m.", "Without a U, the gap in r²SCAN of a compound with moments on an open d shell can be several times too narrow.", "The ground state leaves out spin–orbit coupling, which is strong on Ru, and can change or remove the moments, and with them the order and any gap."]}, "run_times": {"this_property": ["Our DFT code, r²SCAN single point with Bader charges (20 atoms, 108 k-points, spin-polarised): 50 s on 16 vCPUs (Intel Xeon)."]}}